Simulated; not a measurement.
{"formula": "Nb6RhAl", "space_group": "Pm-3", "property": "optical response and colour of a metal", "method": {"name": "r²SCAN", "program": "dft", "known_error": "In our tests on 21 metals, its reflectance near 633 nm missed the measured one by 4 percentage points in the median, but by 19 to 28 in copper, TiN and AuAl₂, and in an earlier test by 38 in VN."}, "notes": ["The spectrum is that of independent particles, without local fields or spin–orbit coupling. The free electrons' damping isn't calculated, but taken as 0.1 eV. The transitions between bands are smeared by 0.1 eV, and their lifetimes, which would smooth peaks and dips, are left out.", "A reflectance is a flat surface's at normal incidence, and the colour is that of its mirror reflection in daylight. They and ε are means over polarisations. The film is free-standing and has that mean ε, and the sunlight is AM1.5G. The sphere is far smaller than the wavelength, and a value for a range is a mean over photon energy.", "The lowest plasmon is taken as the first energy at which ε₁ rises through zero with an ε₂ under 2, or under 5 if that zero is sharp. The strongest peak of energy loss can lie far higher. Over 8 eV ε₁ often grazes zero, so the plasmon can be many eV wide, and another zero could have counted. Its energy hasn't been tested against measurement."], "structure": {"cell": {"a": 5.161}, "sites": [["Nb", "6f", 0.247, 0, 0.5], ["Rh", "1a", 0, 0, 0], ["Al", "1b", 0.5, 0.5, 0.5]], "relaxed_in": "r²SCAN", "starting_structure": "a calculated one from the Alexandria database"}, "values": {"unscreened_plasma_energy_of_free_electrons_eV": 3.12, "lowest_plasmon_eV": 20.18, "interband_onset_eV": null, "reflectance_percent": {"450 nm": 65, "550 nm": 64, "633 nm": 68, "650 nm": 68}, "permittivity_at_633_nm": {"ε1": -11, "ε2": 32}, "interband_ε2": {"0.5 eV": 120, "0.75 eV": 71, "1 eV": 69, "1.25 eV": 64, "1.5 eV": 55, "2 eV": 31, "3 eV": 17, "5 eV": 11}, "plasmonic_quality_−ε1/ε2_at_633_nm": 0.35, "colour_CIELAB": {"L*": 84, "a*": 2, "b*": 1, "C*": 2}, "sunlight_absorbed_by_an_opaque_piece_percent": 32, "daylight_through_a_10_nm_film_percent": 14, "absorption_of_a_small_sphere_in_water_um2_per_um3": {"400 to 700 nm": 11, "700 to 1350 nm": 2.5}, "mean_interband_ε2_from_800_to_2500_nm": 72}, "ground_state": {"method": "r²SCAN", "program": "dft", "energy_above_hull_meV_per_atom": 12, "magnetic_order": "none"}, "notes_on_the_results": {"notes": ["The mean ε₁ first rises through zero at 0.82 eV, but with an ε₂ of 62 that is too damped to count as a plasmon. The lowest zero that is sharp, or has little loss, is the plasmon at 20.18 eV.", "The mean ε₂ of the transitions between bands is already over 1 at 0.3 eV, the lowest energy that is looked at, so no onset is given. A clear window, in which it stays under 1 just above the plasmon, is looked for only where the plasmon lies under 5 eV.", "The absorption of a small sphere of it in water has no strong, clear peak between 0.5 and 5 eV, but rises to 50 μm² per μm³ by 5 eV. The sphere's plasmon needs ε₁ near −3.5 and a small ε₂."]}, "run_times": {"this_property": ["r²SCAN single point with independent-particle optics (8 atoms, 432 k-points, 127 bands, k·p interpolation between the k-points): 45 s on 4 vCPUs (AMD EPYC)."]}}